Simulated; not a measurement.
{"formula": "AgAlTe2", "space_group": "I-42d", "property": "the band gap in the modified Becke–Johnson potential, a semilocal stand-in for a hybrid", "method": {"name": "the mBJ potential, starting from the crystal as relaxed in r²SCAN+rVV10", "program": "VASP 6.6.1", "run_in": "mBJ", "in_general": "Tran and Blaha's potential (2009) is made for gaps. It is self-consistent on the ground state's structure and magnetic order, without spin–orbit coupling. In our tests against measured gaps, it erred by 0.2 eV without bias for 29 common s–p semiconductors, where r²SCAN was 0.55 too low. mBJ averaged 0.7 too low for wide-gap insulators, 0.4 for empty d shells and 1.3 for copper(I). Open d shells can be far off. VASP gives the potential and its levels, and our own scripts find the band edges.", "caveats": ["The authors of mBJ fitted its two parameters to the measured band gaps of 23 solids, and this crystal may have been among them."]}, "values": {"band_gap_in_mBJ_in_eV": 2.13, "excess_of_the_least_direct_gap_over_the_band_gap_in_mBJ_in_eV": 0}, "structure": {"cell": {"a": 6.344, "c": 12.019}, "sites": [["Ag", "4a", 0, 0, 0], ["Al", "4b", 0, 0, 0.5], ["Te", "8d", 0.2706, 0.25, 0.125]], "relaxed_in": "r²SCAN+rVV10", "starting_structure": "a measured one from the Crystallography Open Database"}, "notes_on_the_results": {"notes": ["Band gap in mBJ, by VASP, on the structure that r²SCAN+rVV10 gave: 2.13 eV, direct, at Γ.", "The potential's strength c, which follows from the cell's mean of |∇ρ|/ρ, is 1.22. Becke and Johnson's own potential has c = 1.", "Band gap in r²SCAN+rVV10 itself, by our DFT code in the ground state: 1.71 eV, direct, at Γ."]}, "run_times": {"this_calculation": ["VASP, mBJ ground state and band-edge search (8 atoms, 36 k-points): 1.9 min on 16 vCPUs (AMD EPYC)."]}}